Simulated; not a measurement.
{"formula": "Ni2CoTe3", "space_group": "P2_1/m", "property": "relaxed structure and formation energy", "method": {"name": "r²SCAN+rVV10", "program": "dft", "known_error": "On layered crystals in our tests, it missed measured formation enthalpies by 0.08 eV per atom and volumes by 1.9% on average. Its competing phases and elements may have used any of our builds. Put on one zero, their energies agreed within 0.13 meV per atom in nine of ten, but about one magnetic run in fifty ended in another state."}, "notes": ["A learned potential took the relaxation's first steps, and DFT finished it. No distortion of lower symmetry was looked for, except any that an order of spins or orbitals brings, so the crystal may be unstable against one.", "The values with spin–orbit coupling rest on a further run, with no atom moved and the spins started along c. All the others leave it out.", "The hull is built from a list of measured and predicted phases of these elements, in the same method. Most of those were relaxed by a learned potential and then loosely by DFT, which in a few left the potential's cell as it was.", "In our tests the cohesive energies of 22 transition metals missed by 0.4 eV per atom on average, and a compound carries its elements' errors in proportion.", "The states at the Fermi level are averaged over about 0.1 eV.", "A label such as Ni1 counts that element's sites, in the structure's order.", "The formation energy is relative to ferromagnetic fcc Ni, ferromagnetic fcc Co (lower in r²SCAN+rVV10 than its usual form) and trigonal Te.", "Our list of phases has no other structure of this formula, so none was compared.", "r²SCAN+rVV10 can give a metal moments that are too large, or that the real one lacks, and can choose the wrong order."], "structure": {"cell": {"a": 7.295, "b": 3.675, "c": 9.727, "beta": 106.89}, "sites": [["Ni", "2e", 0.0458, 0.25, 0.43], ["Ni", "2e", 0.5952, 0.25, 0.089], ["Co", "2e", 0.2125, 0.25, 0.7081], ["Te", "2e", 0.5746, 0.25, 0.8269], ["Te", "2e", 0.722, 0.25, 0.4854], ["Te", "2e", 0.9491, 0.25, 0.1686]], "relaxed_in": "r²SCAN+rVV10", "before_relaxation": {"source": "a calculated one from the Alexandria database", "space_group": "P2_1/m", "cell": {"a": 7.429, "b": 3.625, "c": 9.911, "beta": 106.82}, "sites": [["Ni", "2e", 0.0456, 0.25, 0.4289], ["Ni", "2e", 0.5946, 0.25, 0.087], ["Co", "2e", 0.2224, 0.25, 0.7066], ["Te", "2e", 0.5763, 0.25, 0.8253], ["Te", "2e", 0.7184, 0.25, 0.4749], ["Te", "2e", 0.9432, 0.25, 0.1726]]}}, "values": {"formation_energy_eV_per_atom": -0.112, "energy_above_hull_meV_per_atom": 88, "cohesive_energy_eV_per_atom": 3.83, "band_gap_eV": 0.0, "states_at_fermi_level_per_eV_per_atom": 0.5, "unenhanced_sommerfeld_coefficient_mJ_per_K2_per_mol_of_atoms": 1.17, "density_g_per_cm3": 7.44, "volume_Å3_per_atom": 20.79, "magnetic_order": "ferromagnetic", "kind_of_order_is_decided_in_this_method": true, "net_moment_μB_per_formula_unit": 1.64, "formation_energy_with_spin_orbit_eV_per_atom": -0.106, "band_gap_with_spin_orbit_eV": 0.0, "states_at_fermi_level_with_spin_orbit_per_eV_per_atom": 0.5, "dimensions_of_bonding": 2, "is_polar": false, "nearest_neighbours_Å": {"Ni–Te": 2.43, "Co–Te": 2.56}, "neighbours": {"Ni1": "4 Te (1 at 2.43, 2 at 2.47 and 1 at 2.57 Å), 2 Ni at 2.49 Å and 3 Co (1 at 2.62 and 2 at 2.69 Å) [NiTe₄ tetrahedron, angles 96 to 121°]", "Ni2": "4 Te (1 at 2.47, 2 at 2.48 and 1 at 2.51 Å), 2 Ni at 2.63 Å and 2 Co at 2.76 Å [NiTe₄ tetrahedron, angles 94 to 118°]", "Co": "5 Te (1 at 2.56, 2 at 2.65 and 2 at 2.77 Å) and 5 Ni (1 at 2.62, 2 at 2.69 and 2 at 2.76 Å)", "Te1": "3 Ni (2 at 2.48 and 1 at 2.51 Å) and 1 Co at 2.56 Å", "Te2": "3 Ni (2 at 2.47 and 1 at 2.57 Å) and 2 Co at 2.77 Å", "Te3": "2 Ni at 2.43 and 2.47 Å and 2 Co at 2.65 Å"}, "shortest_distances_of_other_pairs_Å": {"Co–Co": 3.68}, "lowest_mixture_of_other_formulas": [{"formula": "Ni2CoTe4", "space_group": "Imma", "share_of_atoms": 0.51, "formation_energy_eV_per_atom": -0.221, "structure_is_by_analogy": true}, {"formula": "Ni3Te4", "space_group": "Fd-3m", "share_of_atoms": 0.365, "formation_energy_eV_per_atom": -0.23, "structure_is_by_analogy": true}, {"formula": "Co3Ni", "space_group": "P6_3/mmc", "share_of_atoms": 0.125, "formation_energy_eV_per_atom": -0.023, "structure_is_from": "the Materials Project"}], "energy_above_that_mixture_meV_per_atom": 88}, "notes_on_the_results": {"notes": ["Through its 4 Te, Ni1 shares edges with 2 Ni and 3 Co, and corners with 3 Ni (Ni–Te–Ni 96 to 107°) and 2 Co. Through its 4 Te, Ni2 shares edges with 2 Ni and 2 Co, and corners with 3 Ni (Ni–Te–Ni 95 to 107°) and 1 Co. Through its 5 Te, Co shares edges with 5 Ni and 2 Co, and corners with 3 Ni.", "The strongest bonds, judged by their lengths, form layers, and the shortest contact between those is Te–Te at 3.78 Å."]}, "run_times": {"relaxation_and_ground_state": ["The learned potential PET-OMat, first guess at the structure, which DFT may not use (12 atoms): 10 s on 4 vCPUs (Intel Xeon).", "r²SCAN+rVV10 single point (12 atoms, 48 k-points, spin-polarised): 16 s on 4 vCPUs (AMD EPYC).", "r²SCAN+rVV10 single point, 53 runs (light settings): from 10 s (12 atoms, 180 k-points) to 60 s (12 atoms, 180 k-points, spin-polarised) on 16 vCPUs (AMD EPYC), summing to 25 min.", "r²SCAN+rVV10 relaxation, 4 runs (spin-polarised): from 36 s (12 atoms, 336 k-points, 3 steps) to 2.7 min (24 atoms, 168 k-points, 5 steps) on 16 vCPUs (AMD EPYC), summing to 5.7 min.", "r²SCAN+rVV10 single point, 3 runs (12 atoms, spin-polarised, light settings): from 57 s (192 k-points) to 64 s (160 k-points) on 16 vCPUs (AMD EPYC), summing to 3.0 min.", "r²SCAN+rVV10 single point with band energies (12 atoms, 336 k-points, bands at 270 k-points, spin-polarised): 81 s on 16 vCPUs (AMD EPYC).", "r²SCAN+rVV10 single point with density of states (12 atoms, 80 k-points, 640-point k-mesh for the density of states, spin-polarised): 29 s on 16 vCPUs (AMD EPYC).", "r²SCAN+rVV10+SOC single point with density of states (12 atoms, 80 k-points, 640-point k-mesh for the density of states): 75 s on 16 vCPUs (AMD EPYC).", "Together these used 9.9 vCPU-hours."]}}